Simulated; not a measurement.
{"formula": "Y3ScO6", "space_group": "Ia-3", "property": "band gap under pressure", "method": {"name": "r²SCAN, from cells of slightly less and more volume with the shape and atoms relaxed, at 0 K", "program": "dft", "known_error": "In our tests of r²SCAN on nine mostly stiff crystals without moments, the gap's dE/d ln V was on average 1.0 eV from the measured one and its dE/dP 7 meV per GPa, though a soft crystal's error per GPa can be many times that."}, "notes": ["The remaining notes are on the crystal's structure and ground state.", "The gap in r²SCAN is typically 20 to 30% too narrow, by our tests."], "caution": "The crystal's structure or ground state is in some doubt; see the notes after the results.", "values": {"gap_slope_with_pressure_meV_per_GPa": 15.0, "gap_slope_with_log_volume_eV": -2.3, "least_direct_gap_slope_with_log_volume_eV": -2.41, "hydrostatic_bulk_modulus_GPa": 154}, "structure": {"cell": {"a": 10.421}, "sites": [["Y", "24d", 0.2856, 0, 0.25], ["Sc", "8a", 0, 0, 0], ["O", "48e", 0.0921, 0.1357, 0.6277]], "relaxed_in": "r²SCAN", "starting_structure": "an ordered model of a disordered alloy, made by putting other elements into a structure from the Materials Project or the Crystallography Open Database and relaxing it with the learned potential PET-OMat"}, "ground_state": {"method": "r²SCAN", "program": "dft", "energy_above_hull_meV_per_atom": 29, "band_gap_eV": 4.33, "magnetic_order": "none"}, "notes_on_the_results": {"notes": ["With 2% less and more volume (steps of 0.02 in ln V), and the shape and atoms relaxed, the pressure changes by +3.20 and −2.94 GPa, which is a bulk modulus of 154 GPa.", "The r²SCAN gap changes by +46 meV when squeezed and by −46 meV when stretched, so dE/d ln V is −2.30 eV and dE/dP is 15.0 meV per GPa.", "The least direct gap changes by +48 meV when squeezed and by −48 meV when stretched, so its dE/d ln V is −2.41 eV and its dE/dP is 15.7 meV per GPa.", "The remaining notes are on the crystal's structure and ground state.", "The crystal lies 29 meV per atom above another structure of this formula, one built by analogy with a form of Ho₃ScO₆, in space group R-3."]}, "run_times": {"this_property": ["r²SCAN relaxation in a fixed cell, 3 runs (40 atoms, 4×4×4 k-mesh): from 8 s (1 step) to 21 s (4 steps) on 16 vCPUs (AMD EPYC), summing to 41 s.", "r²SCAN single point with band energies, 3 runs (40 atoms, 3×3×3 k-mesh, bands at 8 k-points): 6 to 8 s each on 16 vCPUs (AMD EPYC), summing to 20 s.", "Together these used 16 vCPU-minutes."]}}